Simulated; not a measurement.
{"formula": "V5NiPd4", "space_group": "P4/mmm", "property": "orbital make-up of the electronic states", "method": {"name": "r²SCAN, with Löwdin's projections of the states", "program": "our DFT code", "known_error": "In our tests on 61 crystals, our DFT code and VASP agreed within 0.05 eV on a centre and 1 point on a share nine times in ten, but another choice of orbitals often changes a share by 10 to 60% of itself, and typically moves a centre by 0.1 eV, or by 0.3 for an early metal's d and 0.7 for a metal's p."}, "notes": ["Our DFT code projects the states on free atoms' orbitals, made orthogonal by Löwdin's method, and our own script averages over energy, so counts and shares are approximate.", "A shell's centre is the mean energy of the middle 80% of its filled states, over all its element's atoms, and its marks are the means around their 10% and 90% points. Its count includes its share of the bonds, so a formally empty shell has one too.", "Energies are from the Fermi level, and states are counted down to −12 eV, or −17 for V 3d. A shell may have gaps between its marks, so its centre is a mean and needn't be a level. Weight in a distant band can pull a mark far out, and the centre too.", "Densities of states are of both spins, and are converged to about 5%, except beside narrow peaks and in dips. Those at the Fermi level are averaged over about 0.1 eV, so beside a steep edge they take in its tail.", "The rest of the states lies in shells that aren't named, such as most elements' outer s, or in no orbital, as between the atoms. Most metals' empty p shells aren't projected on, so their neighbours' counts and shares take in part of that weight.", "The remaining notes are on the crystal's structure and ground state.", "r²SCAN can give a metal moments that are too large, or that the real one lacks, and can choose the wrong order."], "structure": {"cell": {"a": 2.688, "c": 19.038}, "sites": [["V", "1a", 0, 0, 0], ["V", "2g", 0, 0, 0.2051], ["V", "2g", 0, 0, 0.4105], ["Ni", "1d", 0.5, 0.5, 0.5], ["Pd", "2h", 0.5, 0.5, 0.1026], ["Pd", "2h", 0.5, 0.5, 0.3068]], "relaxed_in": "r²SCAN", "starting_structure": "a calculated one from the Alexandria database"}, "values": {"filled_shells": {"V 3d": {"electrons_per_atom": 3.9, "centre_eV": -1.67, "lower_mark_eV": -4.5, "upper_mark_eV": -0.3}, "Ni 3d": {"electrons_per_atom": 8.8, "centre_eV": -2.4, "lower_mark_eV": -3.6, "upper_mark_eV": -0.9}, "Pd 4d": {"electrons_per_atom": 9.2, "centre_eV": -3.85, "lower_mark_eV": -5.3, "upper_mark_eV": -1.9}}, "states_at_the_fermi_level_per_eV_per_atom": 0.91, "mean_states_per_eV_per_atom_in_ranges_from_the_fermi_level": {"−1.5 to 0 eV": 1.13, "−0.3 to 0 eV": 0.94, "0 to 0.3 eV": 1.0, "0 to 1.5 eV": 0.83}, "shares_at_the_fermi_level_percent": {"V 3d": 67, "Pd 4d": 15, "Ni 3d": 9, "the rest": 9}, "states_at_the_fermi_level_per_eV_per_atom_of_its_element": {"V 3d": 1.21, "Ni 3d": 0.86, "Pd 4d": 0.35}}, "ground_state": {"method": "r²SCAN", "program": "our DFT code", "energy_above_hull_meV_per_atom": 56, "magnetic_order": "antiferromagnetic"}, "notes_on_the_results": {"notes": ["Within 1.5 eV of the Fermi level the density of states, per eV and atom and averaged over about 0.1 eV, is highest (1.34) at the upper end of that range. Within 1.5 eV of the Fermi level it is lowest (0.34) at +1.20 eV."]}, "run_times": {"this_property": ["Our DFT code, r²SCAN single point with density of states (20 atoms, 243 k-points, 1,156-point k-mesh for the density of states, spin-polarised): 87 s on 16 vCPUs (Intel Xeon)."]}}